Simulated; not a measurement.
{"formula": "RbKSiS3", "space_group": "C2/m", "property": "effective masses", "method": {"name": "r²SCAN+rVV10 without spin–orbit coupling or phonons, as the bare bands' conductivity masses, averaged over each edge's carriers at 300 K", "program": "The DFT code and BoltzTraP2 26.3.1", "known_error": "We have no test on bands as narrow as its holes', whose masses depend strongly on the functional, and whose real carriers often hop as small polarons, while in our tests the electrons' masses of 12 semiconductors were 8% off HSE06's."}, "notes": ["A carrier's mass is the harmonic mean over directions.", "The distance to the next band is the least at one k-point, among the states within 0.1 eV of the edge.", "Coordinates of k are in the reciprocal axes of the conventional cell.", "The remaining notes are on the crystal's structure and ground state.", "The gap in r²SCAN+rVV10 is typically 20 to 30% too narrow, by our tests."], "structure": {"cell": {"a": 13.04, "b": 6.716, "c": 9.428, "beta": 126.42}, "sites": [["Rb", "4i", 0.1966, 0, 0.8143], ["K", "4i", 0.4188, 0, 0.6373], ["Si", "4i", 0.1199, 0, 0.1841], ["S", "4g", 0, 0.2411, 0], ["S", "4i", 0.1171, 0, 0.4012], ["S", "4i", 0.2977, 0, 0.2332]], "relaxed_in": "r²SCAN+rVV10", "starting_structure": "a calculated one, made by putting other elements into a structure from the Materials Project or the Crystallography Open Database and relaxing it with the learned potential PET-OMat"}, "values": {"electron_mass_mₑ": 0.91, "electron_masses_by_direction_mₑ": {"at 19° from [101]": 0.65, "along b": 0.7, "at 3° from [10−1]": 3.1}, "electron_density_of_states_mass_mₑ": 1.1, "effective_density_of_conduction_states_at_300_K_per_cm3": 3e+19, "conduction_bottom_at": "zone-boundary point k = (1, 0, −0.5)", "distance_to_the_next_conduction_band_eV": 0.87, "hole_mass_mₑ": 4.4, "hole_masses_by_direction_mₑ": {"at 17° from [101]": 3.8, "along b": 3.9, "at 5° from [10−1]": 6.2}, "hole_density_of_states_mass_mₑ": 4.1, "effective_density_of_valence_states_at_300_K_per_cm3": 2.1e+20, "valence_top_at": "Γ", "distance_to_the_next_valence_band_eV": 0.0}, "ground_state": {"method": "r²SCAN+rVV10", "program": "dft", "energy_above_hull_meV_per_atom": 0, "magnetic_order": "none"}, "run_times": {"this_property": ["r²SCAN+rVV10 single point with band energies, 5 runs (12 atoms, 36 k-points): from 5 s (bands at 55 k-points) to 24 s (bands at 320 k-points) on 16 vCPUs (Intel Xeon), summing to 64 s.", "BoltzTraP2, band interpolation and Boltzmann transport (12 atoms, 5 bands, 466 irreducible k-points): 7 s on 4 vCPUs (AMD EPYC).", "Together these used 18 vCPU-minutes."]}}